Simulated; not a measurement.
{"material": "amorphous Mg₂Ta₂O₇ on GaN", "family": "amorphous insulators on GaN and silicon carbide", "design": {"channel": "GaN", "host": "Mg", "guest": "Ta", "share": 0.5, "nitrogen": 0}, "what": "one cell of amorphous Mg₂Ta₂O₇", "formula": "Mg20Ta20O70", "method": "Quenched from the melt with the learned potential PET-MAD, which also gave the vibrations, and relaxed with its cell in r²SCAN (our DFT code). The gap with vibrations is from one snapshot, so its difference from the gap at rest is noisy. A gap is at Γ. It passes over one filled level for every 20 anions, and up to as many empty ones that are spread over fewer than ten atoms. The optical permittivity is from r²SCAN in VASP.", "check_against_measurements": {"summary": "Barriers for holes were compared with 18 photoemission values from three groups, mostly of simple oxides on GaN. A change of insulator within one group's values was 0.63 eV off, against 1.03 eV for predicting no change, but among the metal oxides alone it was hardly better than predicting no change. Barriers for electrons failed the same check (1.6 eV off, no better than no change), and oxynitrides, the interface's own dipole and the other properties are unchecked.", "properties": {"barrier for holes": {"bar": "missed, with an error in a change of 0.63 eV, where 0.5 was allowed and predicting no change gives 1.03", "least_change_taken_as_resolved": "0.65 eV"}}, "failed": {"barrier for electrons": "an error in a change of 1.63 eV, against a bar of 0.50 and 1.60 for predicting no change"}}, "known_limit": "Against 12 measured cases on GaN and SiC, ten of this method's conduction edges were within about 0.8 eV, as often high as low. MgO's was about 3 eV too low, and that of an oxide of Al and Ti 1.5 eV too high. So a change in the barrier for electrons between insulators was no better than predicting none.", "caveats": ["By our own rule, a cell is partly crystallised if its cations' strongest Bragg peak is over half a perfect crystal's. Glassy ones have 0.15 to 0.4 of it, and some lie between.", "The hybrid's gaps of these glasses can miss those of real films by about 2 eV either way. Silica's is 9.9 eV against a measured 8.9 (Afanas'ev and Stesmans, 2000), and MgO's barriers on GaN are 2.3 eV for holes and 0.1 for electrons, against a measured 1.2 and 2.8 (Supardan and colleagues, 2019)."], "quench_ps": 14.7, "partly_crystallised": false, "density_g_cm3": 5.93, "optical_permittivity_zz": 3.498, "gap_ev": {"r2scan": 4.439, "hse06": 5.538, "dielectric_dependent_pbe0": 6.652, "dielectric_dependent_pbe0_with_vibrations": 6.301}, "cations": {"Mg": {"anions_around": 5.0, "median_bond_angstrom": 2.055}, "Ta": {"anions_around": 5.55, "median_bond_angstrom": 1.948}}, "largest_force_left_ev_angstrom": 0.042, "structure_from_learned_potential": {"lattice_angstrom": [[11.384, 0.0, 0.0], [0.0, 11.384, 0.0], [0.0, 0.0, 11.384]], "sites_fractional": [["Mg", 0.3479, 0.4528, 0.6337], ["O", 0.5572, 0.7461, 0.8268], ["O", 0.9221, 0.9405, 0.6793], ["Ta", 0.8397, 0.7375, 0.0853], ["O", 0.6046, 0.9592, 0.699], ["Ta", 0.499, 0.9088, 0.5843], ["O", 0.1645, 0.3073, 0.9533], ["O", 0.2708, 0.5169, 0.3348], ["Ta", 0.4327, 0.6513, 0.8574], ["O", 0.8098, 0.2309, 0.7384], ["O", 0.4446, 0.6246, 0.0177], ["O", 0.6498, 0.3939, 0.151], ["O", 0.1517, 0.3805, 0.4593], ["Ta", 0.9916, 0.5131, 0.7909], ["O", 0.7051, 0.3438, 0.5121], ["Mg", 0.6723, 0.6921, 0.4487], ["O", 0.3043, 0.1444, 0.082], ["Ta", 0.1824, 0.2555, 0.7755], ["O", 0.0717, 0.5567, 0.9312], ["O", 0.9648, 0.7816, 0.9996], ["Ta", 0.8938, 0.1748, 0.1583], ["O", 0.4298, 0.3335, 0.2047], ["O", 0.2391, 0.5752, 0.5906], ["Ta", 0.5776, 0.2537, 0.2179], ["O", 0.0122, 0.6766, 0.7478], ["Mg", 0.0524, 0.4346, 0.0538], ["O", 0.5529, 0.7569, 0.5806], ["Mg", 0.6838, 0.1113, 0.7085], ["O", 0.5481, 0.2172, 0.3715], ["Ta", 0.1692, 0.8566, 0.4506], ["O", 0.1318, 0.692, 0.3523], ["O", 0.8022, 0.5738, 0.3678], ["Ta", 0.2892, 0.312, 0.0664], ["Mg", 0.0637, 0.8539, 0.163], ["Ta", 0.2041, 0.6076, 0.2043], ["O", 0.045, 0.7797, 0.5313], ["Mg", 0.9375, 0.7049, 0.3922], ["Mg", 0.2966, 0.3379, 0.3543], ["O", 0.5381, 0.935, 0.4233], ["O", 0.1208, 0.0051, 0.107], ["O", 0.5142, 0.8867, 0.163], ["O", 0.2528, 0.483, 0.0996], ["Mg", 0.2696, 0.1055, 0.5374], ["O", 0.9314, 0.1461, 0.5027], ["O", 0.5654, 0.252, 0.7059], ["Ta", 0.8612, 0.1623, 0.8712], ["Mg", 0.6665, 0.9659, 0.1224], ["O", 0.1577, 0.9779, 0.5588], ["O", 0.1184, 0.9349, 0.3169], ["O", 0.7649, 0.2431, 0.9942], ["Mg", 0.3582, 0.779, 0.0738], ["Mg", 0.4227, 0.0249, 0.1047], ["O", 0.3419, 0.7247, 0.2363], ["Mg", 0.0226, 0.0711, 0.6358], ["O", 0.8198, 0.7643, 0.5115], ["O", 0.3363, 0.8364, 0.4531], ["Mg", 0.5076, 0.4705, 0.0723], ["O", 0.8977, 0.3548, 0.4103], ["O", 0.1812, 0.735, 0.0879], ["O", 0.437, 0.0995, 0.5636], ["O", 0.0489, 0.5392, 0.2029], ["Ta", 0.7941, 0.2135, 0.4449], ["Ta", 0.1498, 0.5429, 0.4624], ["O", 0.4114, 0.3475, 0.5107], ["O", 0.2928, 0.7355, 0.8506], ["O", 0.36, 0.9057, 0.6867], ["O", 0.5681, 0.1192, 0.1264], ["O", 0.7186, 0.8305, 0.0239], ["Ta", 0.9093, 0.7859, 0.6507], ["Mg", 0.1103, 0.7273, 0.9142], ["O", 0.1973, 0.2807, 0.2085], ["O", 0.8914, 0.4252, 0.9006], ["O", 0.6832, 0.1267, 0.5337], ["O", 0.1353, 0.8996, 0.8673], ["O", 0.2208, 0.1613, 0.3876], ["Ta", 0.4557, 0.8306, 0.3111], ["O", 0.9847, 0.5558, 0.4884], ["Mg", 0.6925, 0.8704, 0.8412], ["Mg", 0.5009, 0.3606, 0.8241], ["O", 0.8695, 0.4922, 0.6731], ["Mg", 0.0611, 0.2409, 0.4228], ["O", 0.3265, 0.3235, 0.7506], ["Mg", 0.8992, 0.4704, 0.2658], ["O", 0.0226, 0.1396, 0.8052], ["O", 0.8999, 0.3581, 0.1353], ["O", 0.6323, 0.452, 0.9251], ["O", 0.8061, 0.5736, 0.0794], ["Ta", 0.2002, 0.0934, 0.2283], ["O", 0.7803, 0.7499, 0.7526], ["O", 0.3329, 0.9971, 0.2511], ["Ta", 0.2903, 0.9333, 0.8337], ["O", 0.9055, 0.7783, 0.2302], ["O", 0.013, 0.1576, 0.2667], ["O", 0.4253, 0.3499, 0.9774], ["O", 0.1547, 0.1966, 0.6259], ["Ta", 0.5279, 0.2352, 0.5451], ["O", 0.0952, 0.3993, 0.7375], ["O", 0.974, 0.1624, 0.0136], ["Mg", 0.0975, 0.0571, 0.9471], ["O", 0.5633, 0.7154, 0.3259], ["O", 0.3812, 0.9199, 0.9699], ["Mg", 0.6441, 0.6622, 0.6941], ["O", 0.4563, 0.5242, 0.7547], ["O", 0.2537, 0.0971, 0.8364], ["O", 0.8195, 0.0317, 0.1506], ["Ta", 0.7653, 0.4142, 0.0117], ["O", 0.6788, 0.5619, 0.5629], ["O", 0.7552, 0.2124, 0.2785], ["Ta", 0.815, 0.4829, 0.5149], ["O", 0.766, 0.0316, 0.8604]]}, "structure_after_r2scan": {"lattice_angstrom": [[11.326, -0.064, -0.088], [-0.064, 11.238, 0.015], [-0.088, 0.015, 11.496]], "sites_fractional": [["Mg", 0.3541, 0.457, 0.6297], ["O", 0.5542, 0.7503, 0.8285], ["O", 0.9206, 0.9347, 0.6811], ["Ta", 0.839, 0.7409, 0.0827], ["O", 0.6048, 0.9593, 0.7009], ["Ta", 0.4979, 0.9089, 0.5855], ["O", 0.1688, 0.3053, 0.9478], ["O", 0.2729, 0.5182, 0.3352], ["Ta", 0.4314, 0.6522, 0.8579], ["O", 0.8132, 0.2345, 0.7321], ["O", 0.4459, 0.6263, 0.0176], ["O", 0.6546, 0.3952, 0.1488], ["O", 0.1507, 0.38, 0.4544], ["Ta", 0.9891, 0.5098, 0.7946], ["O", 0.7039, 0.3376, 0.5101], ["Mg", 0.6648, 0.6891, 0.4537], ["O", 0.3012, 0.1442, 0.0785], ["Ta", 0.1853, 0.257, 0.7731], ["O", 0.061, 0.5568, 0.9377], ["O", 0.9657, 0.7914, 0.0038], ["Ta", 0.8949, 0.1723, 0.1572], ["O", 0.4329, 0.3364, 0.1978], ["O", 0.2409, 0.5766, 0.5879], ["Ta", 0.5799, 0.2546, 0.2174], ["O", 0.0141, 0.6773, 0.7533], ["Mg", 0.054, 0.4354, 0.0615], ["O", 0.5502, 0.7544, 0.5821], ["Mg", 0.6876, 0.1121, 0.7066], ["O", 0.5491, 0.2198, 0.3695], ["Ta", 0.1676, 0.8575, 0.4528], ["O", 0.1334, 0.6942, 0.353], ["O", 0.7961, 0.5666, 0.368], ["Ta", 0.2918, 0.3138, 0.0638], ["Mg", 0.062, 0.8541, 0.165], ["Ta", 0.2041, 0.6093, 0.2064], ["O", 0.0425, 0.7773, 0.5309], ["Mg", 0.9308, 0.7049, 0.3922], ["Mg", 0.2949, 0.3388, 0.3541], ["O", 0.5412, 0.9354, 0.4262], ["O", 0.1167, 0.0074, 0.1107], ["O", 0.5117, 0.8861, 0.1629], ["O", 0.2449, 0.4824, 0.0998], ["Mg", 0.2698, 0.1087, 0.5408], ["O", 0.9291, 0.1349, 0.5024], ["O", 0.5677, 0.2544, 0.7032], ["Ta", 0.8644, 0.1734, 0.869], ["Mg", 0.6649, 0.9658, 0.1198], ["O", 0.1573, 0.9784, 0.5619], ["O", 0.1182, 0.9368, 0.319], ["O", 0.7621, 0.2386, 0.997], ["Mg", 0.3643, 0.7788, 0.0771], ["Mg", 0.4208, 0.0268, 0.1038], ["O", 0.3407, 0.7265, 0.239], ["Mg", 0.0217, 0.0678, 0.6399], ["O", 0.8167, 0.7571, 0.513], ["O", 0.3364, 0.8409, 0.4539], ["Mg", 0.5137, 0.4723, 0.0689], ["O", 0.8971, 0.3491, 0.4184], ["O", 0.1818, 0.7364, 0.0891], ["O", 0.4389, 0.0986, 0.5617], ["O", 0.0475, 0.5395, 0.2095], ["Ta", 0.7937, 0.2053, 0.4427], ["Ta", 0.1496, 0.5441, 0.4606], ["O", 0.4126, 0.3487, 0.5083], ["O", 0.2901, 0.7349, 0.8489], ["O", 0.3602, 0.9043, 0.6873], ["O", 0.5681, 0.12, 0.1254], ["O", 0.7162, 0.8326, 0.0201], ["Ta", 0.9071, 0.7788, 0.6525], ["Mg", 0.1067, 0.7295, 0.9173], ["O", 0.2005, 0.2791, 0.2067], ["O", 0.8922, 0.4049, 0.8966], ["O", 0.6815, 0.1221, 0.5332], ["O", 0.1348, 0.9034, 0.8689], ["O", 0.2222, 0.1612, 0.3893], ["Ta", 0.4561, 0.8348, 0.3132], ["O", 0.983, 0.5535, 0.4835], ["Mg", 0.6958, 0.871, 0.8379], ["Mg", 0.5024, 0.3619, 0.8217], ["O", 0.8688, 0.4999, 0.6728], ["Mg", 0.0612, 0.2344, 0.4315], ["O", 0.3296, 0.3275, 0.7464], ["Mg", 0.9039, 0.4628, 0.2761], ["O", 0.0254, 0.143, 0.8065], ["O", 0.9002, 0.3593, 0.138], ["O", 0.6339, 0.4529, 0.9238], ["O", 0.8114, 0.5755, 0.0632], ["Ta", 0.2009, 0.0954, 0.2298], ["O", 0.7765, 0.743, 0.7513], ["O", 0.336, 0.0008, 0.2517], ["Ta", 0.2905, 0.9324, 0.8327], ["O", 0.902, 0.7755, 0.2303], ["O", 0.0122, 0.1601, 0.2694], ["O", 0.4238, 0.3565, 0.9728], ["O", 0.1504, 0.2006, 0.6231], ["Ta", 0.5313, 0.2377, 0.5434], ["O", 0.0976, 0.404, 0.7392], ["O", 0.9754, 0.1663, 0.0145], ["Mg", 0.101, 0.0619, 0.9504], ["O", 0.5623, 0.717, 0.3264], ["O", 0.3809, 0.9211, 0.9697], ["Mg", 0.6345, 0.6519, 0.6968], ["O", 0.4647, 0.5295, 0.7507], ["O", 0.2587, 0.0997, 0.8303], ["O", 0.8211, 0.0262, 0.152], ["Ta", 0.7672, 0.4117, 0.0108], ["O", 0.6716, 0.5545, 0.563], ["O", 0.7566, 0.2101, 0.2759], ["Ta", 0.8107, 0.481, 0.5157], ["O", 0.7733, 0.0366, 0.8575]]}, "run_times": ["r²SCAN and HSE06 on the channel's crystal in our DFT code (4 atoms): 11 s on 16 vCPUs (Intel Xeon).", "melt, quench and vibrations of the glass with PET-MAD, 6 runs (110 atoms): 1,496 to 3,610 s each on 4 vCPUs (AMD EPYC).", "r²SCAN relaxation of the glass in our DFT code, 6 runs (110 atoms): 138 to 618 s each on 16 vCPUs (AMD EPYC, Intel Xeon).", "levels of the glass in our DFT code, once with HSE06 and twice with dielectric-dependent PBE0, 6 runs (110 atoms): 251 to 332 s each on 16 vCPUs (AMD EPYC).", "melt and quench of the insulator on the channel with PET-MAD, 10 runs (287 atoms): 865 to 2,261 s each on 16 vCPUs (AMD EPYC, Intel Xeon).", "r²SCAN relaxation of the stack in our DFT code, 10 runs (377 atoms): 308 to 998 s each on 16 vCPUs (AMD EPYC, Intel Xeon)."]}